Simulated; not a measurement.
{"formula": "Mg2FeRuP2", "space_group": "Ibam", "property": "electric field gradients and quadrupole couplings", "method": {"name": "r²SCAN", "program": "dft", "known_error": "In our tests on 74 crystals, none a known magnet or with a U, 83 quadrupole couplings lay typically 10% from the measured ones, but small ones can be far off, and in four salts with nearly degenerate d orbitals Fe's Mössbauer splittings were mostly 1.6 to 3 times too large."}, "notes": ["The gradients are for atoms at rest. Vzz is the tensor's principal value of largest size. A coupling is the size of eQVzz/h, for the isotope's tabulated quadrupole moment Q (Stone, IAEA, INDC(NDS)-0833, 2021).", "The gradients are those of the magnetic state, whose order, uneven filling of the orbitals or slight distortion can give a site a gradient or an asymmetry that the structure's symmetry forbids. Where it makes a site's atoms differ, the largest is given. An NQR line leaves out the hyperfine field of that order, which would split it.", "The remaining notes are on the crystal's structure and ground state.", "r²SCAN puts the magnetic metals Cr, Fe and Co too low in energy beside many of their compounds, so one that has been made can seem unstable, most of all where that element is among its competing phases.", "r²SCAN can give a metal moments that are too large, or that the real one lacks, and can choose the wrong order."], "caution": "Some of these results are doubtful; see the notes after them.", "values": {"sites": {"Mg": {"Vzz_1e21_V_per_m2": -1.76, "asymmetry": 0.09, "Vzz_axis": "along b (towards a neighbouring P)", "isotope": "25Mg", "quadrupole_coupling_size_MHz": 8.46, "highest_NQR_line_MHz": 2.53}, "Fe": {"Vzz_1e21_V_per_m2": -1.45, "asymmetry": 0.48}, "Ru": {"Vzz_1e21_V_per_m2": 4.12, "asymmetry": 0.57, "isotope": "101Ru", "quadrupole_coupling_size_MHz": 45.8, "highest_NQR_line_MHz": 13.0}, "P": {"Vzz_1e21_V_per_m2": -3.02, "asymmetry": 0.11}}}, "structure": {"cell": {"a": 5.494, "b": 11.655, "c": 5.573}, "sites": [["Mg", "8j", 0.2462, 0.1671, 0], ["Fe", "4a", 0, 0, 0.25], ["Ru", "4b", 0.5, 0, 0.25], ["P", "8j", 0.237, 0.8912, 0]], "relaxed_in": "r²SCAN", "starting_structure": "a calculated one from the Alexandria database"}, "ground_state": {"method": "r²SCAN", "program": "dft", "energy_above_hull_meV_per_atom": 119, "magnetic_order": "antiferromagnetic"}, "notes_on_the_results": {"notes": ["Among the atoms of Mg, Vzz lies along 2 different directions.", "At Fe, Ru and P, a coarser mesh of k-points may change the gradient by up to a quarter, or by 0.04 × 10²¹ V/m² where it is small.", "The remaining notes are on the crystal's structure and ground state.", "Against the structure on which the magnetic orders were first compared, the lowest one's relaxation strains the crystal by up to 1.1%."]}, "run_times": {"this_property": ["r²SCAN single point with electric field gradients, 2 runs (24 atoms, spin-polarised): 64 s (288 k-points) and 2.3 min (648 k-points) on 16 vCPUs (AMD EPYC)."]}}